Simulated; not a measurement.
{"material": "amorphous SiO₂/largely crystalline HfO₂ with an oxide layer of 75% Nd and 25% Sr", "family": "dipole layers between amorphous silica and largely crystalline hafnia", "design": {"dopant": "Nd", "codopant": "Sr", "share": 25}, "added_cations_1e14_per_cm2": {"Nd": 5.44, "Sr": 1.81}, "method": "Learned potentials made this structure. NEP89 quenched the two films, and PET-MAD relaxed them, and then, with every mass set to 25 u, melted the middle of the stack at 5000 K, held it at 3200 K for 4.5 ps, cooled it to 1400 K in 9 ps and then to 100 K, and relaxed it. r²SCAN in our DFT code at 500 eV (PAW, Γ point, dipole correction) then relaxed it for up to 12 steps, towards 0.12 eV/Å. Atoms tagged 0 stayed where the potentials put them, and those tagged 2 moved as one body. The undoped stacks' and crystalline oxides' values were calculated beforehand in our DFT code, with the same PAW files. A threshold shift is the vacuum step of a blank, which is the same stack with a layer of HfO₂, less this stack's. The learned potential is poor for open 4f shells, so it melted La in place of Nd, and only the DFT relaxation tells the two apart. There Nd is trivalent, with its 4f electrons held in the core, so their levels are left out of the gap.", "check_against_measurements": "This method missed its check: for six elements, differences between mean shifts were 0.32 V off, where 0.25 was allowed and predicting no change gives 0.44. That supports a large change's direction, and not its size. The other quantities are unchecked. No measured shift was compared for Nd. Measured with Sr alone, in other stacks: the most negative of five caps of unknown dose (Kirsch et al., Applied Physics Letters, 2008), whose shifts were 0.25 to 0.6 V in size (Sivasubramani et al., VLSI Symposium 2007).", "limits": "There is no silicon channel, gate metal or fixed charge, and the layer was put at the interface by hand. The potentials have no explicit long-range electrostatics. PET-MAD's energies favour large dipoles more than r²SCAN's do, so it probably exaggerates differences between layers. The slab's free faces can set its gap. The melt's height is fixed by an assumed volume for each oxide, which the added thickness mostly repeats.", "note": "This is one small glass. Its step scatters from glass to glass by 0.6 to 1.2 V, depending on the layer, so only the mean of many is a prediction. A state's shares are as our DFT code divides it among the atoms, and another division would give other shares.", "caution": "Some of these results are doubtful; see the notes after them.", "zero_of_the_shifts": "The blank only adds HfO₂ to HfO₂, which should shift nothing, yet its vacuum step lies 0.26 ± 0.05 V from that of the stack with no layer, for an unknown cause. So the zero of these shifts is unsure by about that much, and those from the blank were mostly more negative than the measured ones.", "threshold_shift_of_all_cells_V": {"mean": -0.916, "standard_error": 0.079, "cells": 127, "mean_from_the_stack_with_no_layer": -0.652}, "r2SCAN": {"vacuum_step_hafnia_less_silica_eV": 0.716, "slab_gap_eV": 3.287, "highest_filled_state_shares": {"Si": 0.0, "O": 0.93, "Hf": 0.05, "Nd": 0.01, "Sr": 0.0}, "lowest_empty_state_shares": {"Si": 0.28, "O": 0.7, "Hf": 0.0, "Nd": 0.01, "Sr": 0.01}, "threshold_shift_V": -1.983, "largest_force_left_eV_per_angstrom": 0.276, "dopants": {"Nd": {"effective_coordination_number": 5.58, "oxygen_bond_angstrom": 2.415, "share_of_its_oxygens_on_Si": 0.42, "share_of_its_oxygens_on_Hf": 0.68}, "Sr": {"effective_coordination_number": 5.88, "oxygen_bond_angstrom": 2.594, "share_of_its_oxygens_on_Si": 0.73, "share_of_its_oxygens_on_Hf": 0.45}}, "Si_O_Si_bridges": 41, "oxygens_on_one_Si": 14, "O_O_bonds": 0}, "structure_from_the_learned_potentials": {"cell_angstrom": [10.5, 10.5, 29.0], "elements": "Si O Si O O O O O O Si O O Si O O O Si O O O Si O O O Si O O O O O Si O Si Si Si Si Si Si O O O O O Si Si O O O Si O O Si O Si Si O O Si O Si O O O O Si O O O O O Si O O O O Hf O O O O Hf O O Hf O Hf Hf O O O O O Hf O Hf O Hf O Hf Hf Hf O Hf O Hf O Hf O Hf O O Hf O O Hf O Hf O O O O O O Hf Hf Hf Hf O O O O Hf O O O O O O O O O Hf O O Nd O Nd O Nd Nd O O O O O O Sr O O O Nd Sr Nd", "tags": "1101011001111011100000001111101011110001110010010010100110011011100100011222211212221212111121121112121222112221121122111211122112222222111122121111111111111111111", "positions_angstrom": [[9.815, 10.172, 16.271], [5.593, 4.928, 11.714], [9.562, 9.841, 6.333], [9.516, 0.023, 10.879], [8.583, 8.67, 5.725], [2.402, 4.429, 14.365], [7.336, 0.444, 12.287], [3.155, 3.699, 7.888], [9.185, 4.072, 5.628], [3.205, 6.956, 10.767], [0.943, 9.284, 9.664], [1.59, 1.77, 11.995], [7.595, 8.155, 9.57], [2.905, 9.26, 7.62], [2.867, 0.554, 9.828], [5.822, 3.334, 9.721], [2.49, 9.546, 9.222], [1.441, 1.63, 7.324], [7.373, 2.01, 5.807], [2.531, 6.176, 7.338], [7.741, 3.559, 6.259], [5.068, 5.57, 7.618], [2.299, 7.861, 5.397], [6.284, 1.317, 8.079], [10.241, 9.041, 10.727], [1.45, 2.835, 9.648], [6.744, 6.993, 10.333], [4.485, 7.179, 11.792], [5.729, 2.52, 12.416], [8.574, 0.166, 7.35], [6.036, 7.278, 14.449], [7.752, 3.458, 7.915], [5.954, 6.518, 11.659], [6.949, 2.508, 8.944], [5.192, 3.448, 11.188], [6.963, 1.732, 13.206], [7.122, 0.737, 6.822], [2.515, 6.272, 5.72], [0.587, 4.054, 7.343], [0.057, 8.708, 12.274], [0.486, 0.792, 15.972], [3.501, 5.71, 9.725], [2.121, 0.061, 5.419], [1.067, 1.28, 5.755], [8.812, 3.978, 14.05], [4.037, 5.784, 5.243], [10.129, 0.573, 5.42], [3.287, 8.372, 9.98], [3.575, 5.255, 8.172], [0.416, 9.106, 6.844], [9.102, 9.863, 14.827], [7.108, 8.424, 6.424], [10.278, 3.466, 14.578], [5.492, 5.781, 6.057], [1.964, 9.177, 6.294], [9.159, 8.029, 10.022], [7.291, 7.211, 15.509], [1.657, 3.068, 8.06], [7.347, 8.009, 7.983], [2.412, 1.924, 10.639], [7.14, 9.652, 10.04], [6.373, 9.893, 6.264], [2.0, 6.602, 11.728], [3.644, 2.974, 11.042], [7.933, 0.352, 10.788], [0.985, 2.749, 5.046], [1.237, 5.369, 5.172], [7.859, 1.802, 10.075], [6.233, 7.219, 5.791], [6.572, 4.59, 5.731], [0.334, 4.105, 5.743], [9.144, 5.22, 13.066], [0.686, 6.338, 14.854], [2.378, 8.088, 22.134], [0.615, 3.154, 23.949], [4.127, 6.974, 22.421], [5.873, 5.568, 21.935], [7.511, 1.044, 20.136], [3.925, 9.395, 19.968], [7.632, 0.347, 23.886], [0.663, 7.64, 18.021], [4.123, 3.158, 23.947], [0.622, 0.345, 23.892], [4.121, 1.723, 22.422], [0.865, 9.389, 19.197], [0.627, 6.971, 22.427], [1.071, 2.884, 18.685], [7.619, 3.157, 23.945], [9.294, 7.561, 18.612], [2.913, 3.836, 19.279], [0.762, 1.538, 20.22], [7.925, 4.21, 20.19], [9.37, 4.307, 23.522], [2.594, 6.983, 18.36], [6.216, 5.407, 19.816], [2.366, 0.311, 21.937], [9.307, 5.656, 19.64], [2.151, 9.891, 14.38], [2.463, 0.079, 16.234], [2.369, 4.306, 23.522], [2.264, 5.604, 19.87], [5.871, 2.839, 22.127], [6.588, 5.433, 16.511], [4.12, 5.598, 23.888], [0.617, 1.721, 22.42], [4.134, 8.406, 23.949], [4.386, 7.97, 18.601], [0.3, 8.841, 16.472], [5.872, 4.308, 23.516], [7.627, 8.407, 23.947], [5.878, 8.091, 22.126], [0.924, 4.53, 15.903], [8.292, 2.664, 13.182], [9.37, 5.567, 21.942], [2.271, 0.132, 19.876], [3.914, 1.341, 15.9], [9.38, 9.559, 23.518], [9.381, 8.089, 22.134], [5.565, 3.676, 19.169], [6.399, 1.415, 14.644], [5.142, 5.972, 14.843], [0.632, 8.404, 23.954], [0.624, 6.834, 20.268], [4.163, 2.747, 18.044], [5.626, 0.257, 19.8], [7.623, 1.723, 22.416], [5.88, 9.556, 23.517], [7.65, 6.848, 20.364], [7.868, 5.196, 17.997], [5.875, 0.314, 21.935], [7.618, 5.599, 23.894], [7.627, 6.974, 22.422], [4.124, 0.347, 23.891], [2.368, 2.835, 22.137], [9.376, 0.314, 21.931], [2.364, 5.563, 21.939], [0.42, 5.69, 17.542], [3.684, 9.164, 17.031], [4.224, 6.534, 20.28], [2.329, 3.464, 16.896], [0.621, 5.596, 23.899], [2.379, 9.556, 23.523], [5.57, 6.423, 18.026], [9.369, 2.841, 22.129], [0.346, 0.46, 13.475], [7.773, 4.344, 15.224], [6.02, 10.203, 16.216], [6.142, 9.188, 18.612], [8.95, 9.525, 19.734], [7.836, 2.702, 18.397], [4.051, 1.487, 20.239], [8.756, 0.017, 17.443], [0.476, 4.366, 19.905], [5.295, 3.817, 16.632], [5.669, 1.279, 18.026], [10.034, 3.103, 17.53], [0.99, 4.5, 12.414], [2.452, 1.194, 18.157], [6.769, 7.042, 12.965], [5.22, 8.634, 14.556], [9.407, 7.387, 14.106], [2.848, 7.46, 14.045], [4.279, 3.337, 14.662]]}, "structure_after_r2SCAN": {"cell_angstrom": [10.5, 10.5, 29.0], "elements": "Si O Si O O O O O O Si O O Si O O O Si O O O Si O O O Si O O O O O Si O Si Si Si Si Si Si O O O O O Si Si O O O Si O O Si O Si Si O O Si O Si O O O O Si O O O O O Si O O O O Hf O O O O Hf O O Hf O Hf Hf O O O O O Hf O Hf O Hf O Hf Hf Hf O Hf O Hf O Hf O Hf O O Hf O O Hf O Hf O O O O O O Hf Hf Hf Hf O O O O Hf O O O O O O O O O Hf O O Nd O Nd O Nd Nd O O O O O O Sr O O O Nd Sr Nd", "tags": "1101011001111011100000001111101011110001110010010010100110011011100100011222211212221212111121121112121222112221121122111211122112222222111122121111111111111111111", "positions_angstrom": [[10.083, 10.122, 16.058], [5.706, 4.804, 11.735], [9.562, 9.841, 6.333], [9.668, -0.136, 10.799], [8.583, 8.67, 5.725], [2.373, 4.699, 14.19], [7.558, 0.5, 12.243], [3.155, 3.699, 7.888], [9.185, 4.072, 5.628], [3.335, 6.968, 10.751], [1.082, 9.086, 9.713], [1.659, 1.722, 11.976], [7.665, 8.056, 9.557], [2.905, 9.26, 7.62], [2.902, 0.513, 9.795], [5.956, 3.192, 9.83], [2.584, 9.481, 9.239], [1.441, 1.63, 7.324], [7.373, 2.01, 5.807], [2.531, 6.176, 7.338], [7.741, 3.559, 6.259], [5.068, 5.57, 7.618], [2.299, 7.861, 5.397], [6.284, 1.317, 8.079], [10.304, 8.825, 10.68], [1.497, 2.815, 9.651], [6.859, 6.827, 10.247], [4.649, 7.077, 11.714], [5.701, 2.373, 12.521], [8.574, 0.166, 7.35], [6.085, 7.225, 14.281], [7.752, 3.458, 7.915], [6.092, 6.382, 11.598], [7.044, 2.441, 8.957], [5.272, 3.325, 11.264], [7.126, 1.759, 13.194], [7.122, 0.737, 6.822], [2.515, 6.272, 5.72], [0.587, 4.054, 7.343], [-0.03, 8.453, 12.228], [0.622, 0.781, 15.494], [3.511, 5.676, 9.72], [2.121, 0.061, 5.419], [1.067, 1.28, 5.755], [9.031, 4.104, 13.688], [4.037, 5.784, 5.243], [10.129, 0.573, 5.42], [3.505, 8.361, 9.924], [3.575, 5.255, 8.172], [0.416, 9.106, 6.844], [9.331, 9.553, 14.71], [7.108, 8.424, 6.424], [10.402, 3.478, 14.287], [5.492, 5.781, 6.057], [1.964, 9.177, 6.294], [9.254, 7.891, 9.854], [7.27, 7.299, 15.402], [1.657, 3.068, 8.06], [7.347, 8.009, 7.983], [2.472, 1.867, 10.627], [7.252, 9.536, 10.109], [6.373, 9.893, 6.264], [2.108, 6.677, 11.691], [3.705, 2.926, 11.024], [8.1, 0.269, 10.749], [0.985, 2.749, 5.046], [1.237, 5.369, 5.172], [8.063, 1.668, 9.931], [6.233, 7.219, 5.791], [6.572, 4.59, 5.731], [0.334, 4.105, 5.743], [9.51, 5.296, 12.696], [0.605, 6.457, 15.454], [2.523, 7.734, 21.76], [0.76, 2.8, 23.575], [4.272, 6.62, 22.047], [6.018, 5.213, 21.561], [7.689, 0.704, 19.78], [4.099, 9.091, 19.63], [7.776, -0.007, 23.512], [0.823, 7.307, 17.532], [4.268, 2.804, 23.573], [0.766, -0.009, 23.518], [4.266, 1.369, 22.048], [1.055, 8.961, 18.95], [0.772, 6.617, 22.053], [1.153, 2.597, 18.484], [7.764, 2.803, 23.571], [9.489, 7.221, 18.124], [3.001, 3.539, 18.85], [0.857, 1.134, 19.861], [8.082, 3.858, 19.845], [9.514, 3.953, 23.148], [2.768, 6.723, 17.921], [6.398, 5.093, 19.482], [2.51, -0.043, 21.563], [9.514, 5.273, 19.312], [2.281, 9.673, 14.047], [2.587, -0.13, 15.906], [2.514, 3.952, 23.148], [2.353, 5.32, 19.457], [6.016, 2.484, 21.753], [6.709, 5.262, 16.242], [4.264, 5.244, 23.514], [0.762, 1.366, 22.046], [4.278, 8.052, 23.575], [4.521, 7.694, 18.26], [0.767, 9.017, 16.394], [6.017, 3.954, 23.142], [7.772, 8.053, 23.573], [6.022, 7.737, 21.752], [1.023, 4.359, 15.762], [8.261, 2.894, 12.896], [9.515, 5.213, 21.568], [2.42, -0.216, 19.513], [4.108, 1.113, 15.548], [9.525, 9.205, 23.144], [9.525, 7.734, 21.76], [5.703, 3.375, 18.832], [6.883, 1.324, 14.682], [5.23, 5.885, 14.636], [0.777, 8.05, 23.58], [0.74, 6.502, 19.928], [4.328, 2.437, 17.746], [5.808, -0.059, 19.438], [7.767, 1.369, 22.042], [6.025, 9.202, 23.143], [7.846, 6.512, 19.977], [7.999, 4.836, 17.652], [6.019, -0.04, 21.561], [7.763, 5.245, 23.52], [7.772, 6.62, 22.048], [4.268, -0.007, 23.517], [2.513, 2.481, 21.763], [9.52, -0.04, 21.557], [2.508, 5.208, 21.565], [0.804, 5.162, 17.686], [3.824, 8.943, 16.667], [4.329, 6.228, 19.896], [2.569, 3.214, 16.375], [0.766, 5.242, 23.525], [2.523, 9.202, 23.149], [5.759, 6.178, 17.753], [9.514, 2.487, 21.755], [0.476, 0.147, 13.238], [8.111, 4.775, 14.817], [6.072, 9.997, 15.926], [6.273, 8.937, 18.174], [9.239, 9.227, 19.386], [7.954, 2.364, 18.085], [4.206, 1.176, 19.825], [9.09, -0.06, 17.285], [0.614, 3.937, 19.823], [5.48, 3.628, 16.297], [5.86, 1.024, 17.691], [10.155, 2.842, 17.269], [1.195, 4.457, 12.085], [2.537, 0.928, 17.803], [6.945, 6.94, 12.861], [5.238, 8.555, 14.228], [9.345, 7.212, 14.132], [2.937, 7.264, 14.092], [4.105, 3.273, 14.586]]}, "notes_on_the_results": {"known_limit": "Where our DFT code holds a lanthanide's 4f shell in the core, it uses pslibrary's PAW files with an added f projector. That projector was set by agreement with VASP, so a repeat in VASP isn't wholly independent. "}, "run_times": ["melt and quench of 2 cells with the learned potential PET-MAD, 64 runs (163 atoms): 2,033 to 6,012 s each on 4 vCPUs (AMD EPYC, Intel Xeon).", "r²SCAN relaxation in our DFT code, 127 runs (163 atoms): 137 to 803 s each on 16 vCPUs (AMD EPYC, Intel Xeon).", "HSE06 single point in our DFT code, 4 runs (163 atoms): 498 to 912 s each on 16 vCPUs (AMD EPYC, Intel Xeon)."]}